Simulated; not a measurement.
{"formula": "MnB2", "space_group": "Pmmn", "property": "relaxed structure and formation energy", "method": {"name": "r²SCAN", "program": "dft", "known_error": "On magnetic metals in our tests, it missed measured formation enthalpies by 0.08 eV per atom and volumes by 2% on average. Its competing phases and elements may have used one too. Put on one zero, their energies agreed within 0.13 meV per atom in nine of ten, but about one magnetic run in fifty ended in another state."}, "notes": ["A learned potential took the relaxation's first steps, and DFT finished it. No distortion of lower symmetry was looked for, except any that an order of spins or orbitals brings, so the crystal may be unstable against one.", "The hull is built from a list of measured and predicted phases of these elements, in the same method. Most of those were relaxed by a learned potential and then loosely by DFT, which in a few left the potential's cell as it was.", "In our tests the cohesive energies of 22 transition metals missed by 0.4 eV per atom on average, and a compound carries its elements' errors in proportion.", "The states at the Fermi level are averaged over about 0.1 eV.", "The formation energy is relative to antiferromagnetic δ-Mn (lower in r²SCAN than its usual form) and α-rhombohedral B.", "A non-collinear magnetic order, of which none was calculated, may be lower.", "r²SCAN can give a metal moments that are too large, or that the real one lacks, and can choose the wrong order."], "values": {"formation_energy_eV_per_atom": -0.246, "energy_above_hull_meV_per_atom": 93, "cohesive_energy_eV_per_atom": 5.45, "band_gap_eV": 0.0, "states_at_fermi_level_per_eV_per_atom": 0.21, "unenhanced_sommerfeld_coefficient_mJ_per_K2_per_mol_of_atoms": 0.5, "density_g_per_cm3": 5.43, "volume_Å3_per_atom": 7.81, "magnetic_order": "antiferromagnetic", "kind_of_order_is_decided_in_this_method": true, "net_moment_μB_per_formula_unit": 0.0, "dimensions_of_bonding": 3, "is_polar": false, "nearest_neighbours_Å": {"B–B": 1.76, "Mn–B": 2.11}, "neighbours": {"Mn": "8 B at 2.11 Å and 6 Mn (4 at 2.77 and 2 at 2.83 Å)", "B": "3 B (1 at 1.76 and 2 at 1.79 Å) and 4 Mn at 2.11 Å"}, "lowest_mixture_of_other_formulas": [{"formula": "MnB4", "space_group": "Pnnm", "share_of_atoms": 0.556, "formation_energy_eV_per_atom": -0.236, "structure_is_from": "the Materials Project"}, {"formula": "MnB", "space_group": "Pnma", "share_of_atoms": 0.444, "formation_energy_eV_per_atom": -0.468, "structure_is_from": "the Materials Project"}], "energy_above_that_mixture_meV_per_atom": 93}, "measured": ["Measured on MnB2 (P6/mmm): Sommerfeld coefficient 1.48 mJ/(K²·mol of atoms).", "Measured on MnB2 (P6/mmm): Sommerfeld coefficient 0.933 mJ/(K²·mol of atoms).", "Measured on MnB2 (P6/mmm): band gap 0 eV (a metal, no gap).", "Measured on MnB2 (hexagonal, P6/mmm): density 5.34 g/cm³ (theoretical density from lattice).", "Measured on MnB2 (hexagonal, P6/mmm): density 5.3 g/cm³ (298 K).", "Measured on MnB2 (P6/mmm): formation enthalpy -94.2 kJ/mol (298 K).", "Measured on MnB2 (P6/mmm): formation enthalpy -94.14 kJ/mol, or -0.3252 eV/atom (298 K).", "Measured on MnB2 (P6/mmm): formation enthalpy -63.3 kJ/mol (298 K, solution calorimetry).", "Measured on MnB2 (AlB2 type, P6/mmm): saturation moment per atom 0.0633 μB.", "Measured on MnB2 (P6/mmm): volume 7.93 Å³/atom (diffraction).", "Measured on MnB2 (P6/mmm): volume 7.92 Å³/atom (diffraction)."], "structure": {"origin_choice": 2, "cell": {"a": 2.833, "b": 4.321, "c": 3.828}, "sites": [["Mn", "2a", 0.25, 0.25, 0.1323], ["B", "4e", 0.25, 0.046, 0.6327]], "relaxed_in": "r²SCAN", "before_relaxation": {"source": "a calculated one from the Alexandria database", "space_group": "Pmmn", "origin_choice": 2, "cell": {"a": 2.785, "b": 4.374, "c": 3.837}, "sites": [["Mn", "2a", 0.25, 0.25, 0.1338], ["B", "4e", 0.25, 0.0485, 0.6339]]}}, "notes_on_the_results": {"notes": ["Another structure of this formula, a measured one (COD 9015638) in space group P6/mmm, lies 89 meV per atom below the crystal. That structure has a formation energy of −0.336 eV per atom and 7.9 Å³ per atom, and is listed with 3 atoms in its primitive cell. On its own mesh of k-points, that structure's gap is zero in r²SCAN.", "It has no gap, as the valence and conduction bands overlap, by at least 0.49 eV."]}, "run_times": {"relaxation_and_ground_state": ["The learned potential PET-OMat, first guess at the structure, which DFT may not use (6 atoms): 9 s on 4 vCPUs (AMD EPYC).", "r²SCAN single point, 15 runs: from 4 s (6 atoms, 200 k-points, spin-polarised) to 16 s (6 atoms, 1,728 k-points, spin-polarised) on 4 vCPUs (AMD EPYC), summing to 2.6 min.", "r²SCAN single point, 15 runs (spin-polarised): from 5 s (12 atoms, 420 k-points, light settings) to 19 s (24 atoms, 256 k-points, light settings) on 16 vCPUs (AMD EPYC), summing to 2.6 min.", "r²SCAN relaxation, 7 runs (spin-polarised): from 9 s (6 atoms, 1,728 k-points, 4 steps) to 27 s (12 atoms, 392 k-points, 8 steps) on 16 vCPUs (AMD EPYC), summing to 1.9 min.", "r²SCAN relaxation (6 atoms, 756 k-points, 7 steps): 13 s on 4 vCPUs (AMD EPYC).", "r²SCAN single point with band energies, 6 runs (12 atoms, 972 k-points, spin-polarised): from 11 s (bands at 40 k-points) to 31 s (bands at 632 k-points) on 16 vCPUs (AMD EPYC), summing to 2.2 min.", "Together these used 2.0 vCPU-hours."]}}